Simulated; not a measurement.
{"series": "Crystals in Fddd with 4 B, 4 Ir and 2 X in the primitive cell: Hall coefficients", "what_changes": "the element X, and at times its site or the structure's type", "about": "These values are gathered from the members' own records, and the series may have further members that aren't given here. A pair of members is compared in the methods that have both. The methods disagree on it if two put it in opposite orders, each by more than any stated margin, and it's otherwise too close to tell if one is within that margin. Signs are counted likewise. A percentage is null where the mean size is within the margin. Agreement between methods doesn't show that they're right.", "quantities": [{"quantity": "the mean weak-field Hall coefficient at 295 K, for equal mean free paths, in 1e-10 m³/C", "methods_and_checks": ["Plane-wave PAW DFT, on perfect crystals at zero pressure, some of which may really be disordered, or stable only at another pressure or temperature. The main method is r²SCAN. Every method takes the main one's 0 K lattice. The transport is semiclassical, and the scattering isn't calculated: all states are assumed to have equal paths. The mean is a third of the Hall tensor's trace, and is negative for electrons. Our Hall coefficients missed their lab check, which was fixed beforehand for equal paths. In 15 nonmagnetic compounds at room temperature, two of them silicides and none an aluminide, the main method's differed from the measured ones by a median 59%, with one sign wrong, and 5 of 14 elements' signs were wrong too. For equal times the compounds' differed by 57%, with no sign wrong. With the phonons' own scattering they differed by 39%, with no sign wrong, in the 14 that gave a value. Most of the measurements are of films or were read off figures, and three doubtful ones were left out. Other studies of three of our worst misses, which we looked for only afterwards, differ from those used by up to tenfold and lie nearer to ours, so these figures may overstate our errors up to twofold."], "members": [{"member": "CaIr2B2 (Fddd)", "note": "The mean Hall coefficient's sign depends on the scattering: r²SCAN's for equal paths is the opposite of that for equal times, and so may be wrong. In r²SCAN its bands' parts of the mean Hall coefficient for equal paths nearly cancel, so unequal scattering could change even its sign. In r²SCAN its ρλ differs 2.3-fold between directions, so a polycrystal's Hall coefficient can lie far from this mean.", "r²SCAN": 5.17, "PBEsol": 5.24, "LAK": 4.53, "HSE06": 2.88, "r²SCAN with spin–orbit coupling": 6.75}, {"member": "SrIr2B2 (Fddd)", "note": "The mean Hall coefficient's sign depends on the scattering: r²SCAN's for equal paths is the opposite of that for equal times, and so may be wrong. In r²SCAN its ρλ differs 2.3-fold between directions, so a polycrystal's Hall coefficient can lie far from this mean.", "r²SCAN": 6.76, "PBEsol": 6.28, "LAK": 6.5, "HSE06": 7.25, "r²SCAN with spin–orbit coupling": 8.08}], "agreement": {"margin": 0.05, "all methods": {"on_each_member's_sign": {"agree": 2, "disagree": 0}, "on_each_pair's_order": {"agree": 1, "disagree": 0}}, "PBEsol against r²SCAN": {"on_each_member's_sign": {"agree": 2, "disagree": 0}, "on_each_pair's_order": {"agree": 1, "disagree": 0}, "mean_difference": -0.205, "mean_absolute_difference_as_percent_of_the_mean_size": 4.6, "mean_absolute_difference_in_changes_between_members_as_percent_of_their_mean_size": 34.6}, "LAK against r²SCAN": {"on_each_member's_sign": {"agree": 2, "disagree": 0}, "on_each_pair's_order": {"agree": 1, "disagree": 0}, "mean_difference": -0.45, "mean_absolute_difference_as_percent_of_the_mean_size": 7.5, "mean_absolute_difference_in_changes_between_members_as_percent_of_their_mean_size": 23.9}, "HSE06 against r²SCAN": {"on_each_member's_sign": {"agree": 2, "disagree": 0}, "on_each_pair's_order": {"agree": 1, "disagree": 0}, "mean_difference": -0.9, "mean_absolute_difference_as_percent_of_the_mean_size": 23.3, "mean_absolute_difference_in_changes_between_members_as_percent_of_their_mean_size": 174.8}, "r²SCAN with spin–orbit coupling against r²SCAN": {"on_each_member's_sign": {"agree": 2, "disagree": 0}, "on_each_pair's_order": {"agree": 1, "disagree": 0}, "mean_difference": 1.45, "mean_absolute_difference_as_percent_of_the_mean_size": 24.3, "mean_absolute_difference_in_changes_between_members_as_percent_of_their_mean_size": 16.4}}}, {"quantity": "the mean weak-field Hall coefficient at 295 K, for equal relaxation times, in 1e-10 m³/C", "methods_and_checks": ["Plane-wave PAW DFT, on perfect crystals at zero pressure, some of which may really be disordered, or stable only at another pressure or temperature. The main method is r²SCAN. Every method takes the main one's 0 K lattice. The transport is semiclassical, and the scattering isn't calculated: all states are assumed to have equal times. The mean is a third of the Hall tensor's trace, and is negative for electrons. Our Hall coefficients missed their lab check, which was fixed beforehand for equal paths. In 15 nonmagnetic compounds at room temperature, two of them silicides and none an aluminide, the main method's differed from the measured ones by a median 59%, with one sign wrong, and 5 of 14 elements' signs were wrong too. For equal times the compounds' differed by 57%, with no sign wrong. With the phonons' own scattering they differed by 39%, with no sign wrong, in the 14 that gave a value. Most of the measurements are of films or were read off figures, and three doubtful ones were left out. Other studies of three of our worst misses, which we looked for only afterwards, differ from those used by up to tenfold and lie nearer to ours, so these figures may overstate our errors up to twofold."], "members": [{"member": "CaIr2B2 (Fddd)", "note": "The mean Hall coefficient's sign depends on the scattering: r²SCAN's for equal paths is the opposite of that for equal times, and so may be wrong. In r²SCAN its bands' parts of the mean Hall coefficient for equal paths nearly cancel, so unequal scattering could change even its sign. In r²SCAN its ρλ differs 2.3-fold between directions, so a polycrystal's Hall coefficient can lie far from this mean.", "r²SCAN": -1.08, "PBEsol": -1.05, "LAK": -1.44, "HSE06": -2.49, "r²SCAN with spin–orbit coupling": 1.2}, {"member": "SrIr2B2 (Fddd)", "note": "The mean Hall coefficient's sign depends on the scattering: r²SCAN's for equal paths is the opposite of that for equal times, and so may be wrong. In r²SCAN its ρλ differs 2.3-fold between directions, so a polycrystal's Hall coefficient can lie far from this mean.", "r²SCAN": -0.58, "PBEsol": -0.419, "LAK": -1.44, "HSE06": -0.417, "r²SCAN with spin–orbit coupling": 0.684}], "agreement": {"margin": 0.05, "all methods": {"on_each_member's_sign": {"agree": 0, "disagree": 2}, "on_each_pair's_order": {"agree": 0, "disagree": 1}}, "PBEsol against r²SCAN": {"on_each_member's_sign": {"agree": 2, "disagree": 0}, "on_each_pair's_order": {"agree": 1, "disagree": 0}, "mean_difference": 0.0955, "mean_absolute_difference_as_percent_of_the_mean_size": 11.5, "mean_absolute_difference_in_changes_between_members_as_percent_of_their_mean_size": 26.2}, "LAK against r²SCAN": {"on_each_member's_sign": {"agree": 2, "disagree": 0}, "on_each_pair's_order": {"agree": 0, "disagree": 0, "too_close_to_tell": 1}, "mean_difference": -0.61, "mean_absolute_difference_as_percent_of_the_mean_size": 73.5, "mean_absolute_difference_in_changes_between_members_as_percent_of_their_mean_size": 100.0}, "HSE06 against r²SCAN": {"on_each_member's_sign": {"agree": 2, "disagree": 0}, "on_each_pair's_order": {"agree": 1, "disagree": 0}, "mean_difference": -0.624, "mean_absolute_difference_as_percent_of_the_mean_size": 94.8, "mean_absolute_difference_in_changes_between_members_as_percent_of_their_mean_size": 314.6}, "r²SCAN with spin–orbit coupling against r²SCAN": {"on_each_member's_sign": {"agree": 0, "disagree": 2}, "on_each_pair's_order": {"agree": 0, "disagree": 1}, "mean_difference": 1.77, "mean_absolute_difference_as_percent_of_the_mean_size": 213.5, "mean_absolute_difference_in_changes_between_members_as_percent_of_their_mean_size": 203.2}}}, {"quantity": "the transverse magnetoresistance at 295 K, in 10 T and for a path of 10 nm, in %", "methods_and_checks": ["Plane-wave PAW DFT, on perfect crystals at zero pressure, some of which may really be disordered, or stable only at another pressure or temperature. The main method is r²SCAN. Every method takes the main one's 0 K lattice. The transport is semiclassical, and the scattering isn't calculated: all states are assumed to have equal paths. It's a mean over three axes at right angles, and has no lab check."], "members": [{"member": "CaIr2B2 (Fddd)", "r²SCAN": 1.6, "PBEsol": 1.7, "LAK": 1.5, "HSE06": 1.6, "r²SCAN with spin–orbit coupling": 1.4}, {"member": "SrIr2B2 (Fddd)", "r²SCAN": 1.9, "PBEsol": 2.1, "LAK": 1.8, "HSE06": 1.7, "r²SCAN with spin–orbit coupling": 1.6}], "agreement": {"margin": 0.01, "all methods": {"on_each_member's_sign": {"agree": 2, "disagree": 0}, "on_each_pair's_order": {"agree": 1, "disagree": 0}}, "PBEsol against r²SCAN": {"on_each_member's_sign": {"agree": 2, "disagree": 0}, "on_each_pair's_order": {"agree": 1, "disagree": 0}, "mean_difference": 0.15, "mean_absolute_difference_as_percent_of_the_mean_size": 8.6, "mean_absolute_difference_in_changes_between_members_as_percent_of_their_mean_size": 33.3}, "LAK against r²SCAN": {"on_each_member's_sign": {"agree": 2, "disagree": 0}, "on_each_pair's_order": {"agree": 1, "disagree": 0}, "mean_difference": -0.1, "mean_absolute_difference_as_percent_of_the_mean_size": 5.7, "mean_absolute_difference_in_changes_between_members_as_percent_of_their_mean_size": 0.0}, "HSE06 against r²SCAN": {"on_each_member's_sign": {"agree": 2, "disagree": 0}, "on_each_pair's_order": {"agree": 1, "disagree": 0}, "mean_difference": -0.1, "mean_absolute_difference_as_percent_of_the_mean_size": 5.7, "mean_absolute_difference_in_changes_between_members_as_percent_of_their_mean_size": 66.7}, "r²SCAN with spin–orbit coupling against r²SCAN": {"on_each_member's_sign": {"agree": 2, "disagree": 0}, "on_each_pair's_order": {"agree": 1, "disagree": 0}, "mean_difference": -0.25, "mean_absolute_difference_as_percent_of_the_mean_size": 14.3, "mean_absolute_difference_in_changes_between_members_as_percent_of_their_mean_size": 33.3}}}]}